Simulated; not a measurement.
{"formula": "LiH", "space_group": "Fm-3m", "property": "point defect", "of": {"defect": "interstitial Li"}, "method": {"name": "HSE06 supercell at one k-point, with the atoms held where r²SCAN left them after a search in PBEsol, and corrected for its size", "program": "VASP 6.6.1, with our DFT code for the band gap and the permittivities, and pydefect 0.10.1 for the correction"}, "notes": ["Charges from +1 to −1 were calculated, in a supercell of 96 atoms whose images lie 9.8 Å apart. There, at one mean-value k-point, away from Γ, VASP relaxed four defect structures with PBEsol, and then, with r²SCAN, the best at each charge that the defect held. A relaxation stops, often at its first step in the second functional, once it is predicted to gain under 4 meV more in the first or 8 meV in the second, and that gain is counted. One that runs out of steps may have up to 50 meV left. The size correction (after Kumagai and Oba) uses a static permittivity of 13.4.", "Only the nearest neighbours are listed, so longer bonds may be left out.", "The remaining notes are on the crystal's structure and ground state.", "The gap in r²SCAN is typically 20 to 30% too narrow, by our tests."], "caution": "Some of these results are doubtful; see the notes after them.", "structure": {"cell": {"a": 4.005}, "sites": [["Li", "4a", 0, 0, 0], ["H", "4b", 0.5, 0.5, 0.5]], "relaxed_in": "r²SCAN", "starting_structure": "a measured one, of the deuterated compound, from the Crystallography Open Database"}, "values": {"host_band_gap_eV": 3.97, "stable_charges": [1, 0], "transition_levels": [{"charges": "+1/0", "above_valence_band_eV": 3.95, "below_conduction_band_eV": 0.02, "kind": "shallow donor"}]}, "ground_state": {"method": "r²SCAN", "program": "our DFT code", "energy_above_hull_meV_per_atom": 0, "magnetic_order": "none"}, "notes_on_the_results": {"notes": ["VASP then ran HSE06 on two of the defect's structures and on the perfect cell, with the atoms held. Those are the states that were stable in r²SCAN or might become so, and the hybrid hasn't tested any other charge. The valence-band top is the perfect cell's highest level, moved by r²SCAN's step from its k-point to the true top, and the gap of 4.0 eV is HSE06's by our DFT code.", "As the Fermi level rises through the gap, the defect's charge goes from +1 to 0. (+1/0) is shallow: no deeper state of its electron was found, and a hydrogen-like model with a calculated band mass of 0.32 free-electron masses binds it by roughly 0.024 eV. No negative state was found to be stable in the gap.", "Counting from the valence-band top, the study from r²SCAN's energies, in the same gap, has (+1/0) shallow, about 0.024 eV from the conduction-band bottom by a hydrogen-like model.", "At a charge of +1, it has 4 H at 1.71 Å.", "In HSE06 some of the charge is in a band at a charge of 0, so that state is left out.", "These further numbers aren't settled. A state at a charge of 0 isn't counted, since some of the charge is in a band. If it is counted, then by HSE06's own states, at +1 and 0, (+1/0) lies 0.10 eV below the conduction-band bottom. The energy of so spread an electron depends on the cell. At its one k-point, the perfect crystal's lowest empty level lies 0.27 eV above the conduction-band bottom, and the electron gains up to 0.17 eV by exchange with itself.", "A shallow level's depth isn't the hybrid's own, since the model takes its mass and permittivity from the study in r²SCAN. HSE06 often makes so wide a gap too narrow, by a few tenths of an eV or, in the widest, by over 2 eV, so levels may lie further from one edge or both than is given, and one just inside the true gap may be missed.", "The remaining notes are on the crystal's structure and ground state.", "Its volume ends 5% smaller than in the measured structure from which it began, which is beyond the usual error."], "on_the_method": {"known_error": "This sort of defect wasn't checked systematically, but donors' levels deeper than 0.1 eV were 0.3 eV from measured ones on average, and anion vacancies' 0.5 eV."}}, "run_times": {"this_property": ["Our DFT code, r²SCAN single point (2 atoms, 8×8×8 k-mesh): 3 s on 4 vCPUs (Intel Xeon).", "Our DFT code, HSE06 single point with band energies (2 atoms, 7×7×7 k-mesh, bands at 1 k-point): 3 s on 16 vCPUs (Intel Xeon).", "Our DFT code, r²SCAN single point with band energies (2 atoms, 10×10×10 k-mesh, bands at 4 k-points): 3 s on 4 vCPUs (Intel Xeon).", "Our DFT code, r²SCAN DFPT Γ-point phonons, permittivity and Born charges with their ground state (2 atoms, 8×8×8 k-mesh, 12×12×12 k-mesh for the density and further k-points of its own for the field's response): 8 s on 4 vCPUs (Intel Xeon).", "pydefect, finite-size charge corrections, 5 runs: 2 to 3 s each on 4 vCPUs, summing to 11 s.", "Its runs, timed or not, include those on the perfect crystal, and the semilocal search for the defect's structures."]}}